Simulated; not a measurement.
{"formula": "FeSb2O4", "space_group": "P4_2/mbc", "property": "the optical frequencies, with the atoms that move in each", "method": {"name": "lattice dynamics at Γ, starting from the crystal as relaxed in r²SCAN+rVV10", "program": "our DFT code", "run_in": "r²SCAN+rVV10", "as_run": ["Our DFT code calculated the vibrations at Γ from displacements in r²SCAN+rVV10, for the relaxed crystal, in its magnetic order."], "in_general": "The harmonic frequencies at the zone centre of the primitive cell are calculated in the ground state's own method and magnetic order, for a metal or an insulator. They leave out the longitudinal shift, anharmonicity and the rest of the zone, so they can't show that a crystal is stable. Against 15 or more crystals' measurements, r²SCAN's and HSE06's highest frequency was typically 2 or 3% off, more if soft. Our DFT code gives the force constants, or VASP the forces on displaced atoms, from which our own scripts take them. The scripts impose the crystal's symmetry and the acoustic sum rule, and find the modes.", "caveats": ["The ground state's runs didn't search the filling of the open d or f shell, so a state of lower energy, perhaps with a gap, may have been missed."]}, "notes": ["Our DFT code calculated the vibrations at Γ from displacements in r²SCAN+rVV10, for the relaxed crystal, in its magnetic order."], "caution": "Some of these results are doubtful; see the notes after them.", "structure": {"cell": {"a": 8.578, "c": 5.847}, "sites": [["Fe", "4d", 0, 0.5, 0.25], ["Sb", "8h", 0.1639, 0.1733, 0], ["O", "8g", 0.1772, 0.6772, 0.25], ["O", "8h", 0.1407, 0.3997, 0]], "relaxed_in": "r²SCAN+rVV10", "starting_structure": "a measured one from the Crystallography Open Database"}, "values": {"lowest_optical_vibration_at_Γ_in_cm⁻¹": -55, "highest_vibration_at_Γ_without_the_longitudinal_shift_in_cm⁻¹": 700}, "notes_on_the_results": {"notes": ["Optical vibrations at Γ in cm⁻¹, each with the element that has the largest share of its kinetic energy: 55i (×2, 95% O), 48 (×2, 90% Sb), 53 (67% Sb), 55 (79% Sb), 66 (81% Sb), 80 (×2, 59% Sb), 81 (×2, 78% Sb), 87 (53% O), 87 (85% Sb), 106 (54% O), 110 (85% Sb), 119 (93% Sb), 126 (84% Sb), 131 (×2, 63% Sb), 133 (×2, 44% Sb), 138 (51% Fe), 147 (76% Sb), 147 (×2, 46% O), 165 (60% O), 174 (81% Sb), 176 (68% O), 180 (×2, 70% O), 180 (88% Sb), 193 (92% Sb), 200 (64% Fe), 202 (×2, 70% Fe), 221 (×2, 45% Fe), 242 (×2, 54% Fe), 247 (85% O), 255 (×2, 55% O), 274 (47% Fe), 303 (77% O), 305 (77% O), 306 (75% O), 315 (×2, 75% O), 343 (×2, 51% O), 344 (63% O), 347 (81% O), 378 (90% O), 381 (80% O), 403 (×2, 90% O), 423 (99% O), 448 (×2, 87% O), 460 (93% O), 461 (91% O), 467 (×2, 96% O), 488 (98% O), 499 (92% O), 564 (×2, 93% O), 566 (×2, 93% O), 569 (93% O), 569 (93% O), 580 (93% O), 597 (×2, 93% O), 603 (94% O), 616 (96% O), 651 (93% O), 685 (94% O), 688 (×2, 94% O), 700 (95% O). In a polar crystal these are the transverse frequencies.", "The lowest frequency is too near zero to tell whether the crystal would distort, since for such a vibration a real one under 59 cm⁻¹ can't be told from an imaginary one.", "By site, the lowest vibration's kinetic energy is 48% O1 and 46% O2.", "With an imaginary vibration, no element's frequency in step with its copies is given, nor the root mean square of all."], "on_the_method": {"caveats": ["The lowest frequency is too near zero to tell whether the crystal would distort, since for such a vibration a real one under 59 cm⁻¹ can't be told from an imaginary one."]}}, "run_times": {"this_calculation": ["Our DFT code, r²SCAN+rVV10 finite-difference Γ-point phonons with their ground state (28 atoms, 192 k-points, spin-polarised): 76 min on 16 vCPUs (AMD EPYC)."]}}